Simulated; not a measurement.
{"formula": "Zr3TaCo8", "space_group": "R3m", "property": "relaxed structure and formation energy", "method": {"name": "r²SCAN", "program": "dft", "known_error": "On magnetic metals in our tests, it missed measured formation enthalpies by 0.08 eV per atom and volumes by 2% on average. Its competing phases and elements may have used any of our builds. Put on one zero, their energies agreed within 0.13 meV per atom in nine of ten, but about one magnetic run in fifty ended in another state."}, "notes": ["A learned potential took the relaxation's first steps, and DFT finished it. No distortion of lower symmetry was looked for, except any that an order of spins or orbitals brings, so the crystal may be unstable against one.", "The values with spin–orbit coupling rest on a further run, with no atom moved and the spins started along c. All the others leave it out.", "The hull is built from a list of measured and predicted phases of these elements, in the same method. Most of those were relaxed by a learned potential and then loosely by DFT, which in a few left the potential's cell as it was.", "In our tests the cohesive energies of 22 transition metals missed by 0.4 eV per atom on average, and a compound carries its elements' errors in proportion.", "The states at the Fermi level are averaged over about 0.1 eV.", "A label such as Zr1 counts that element's sites, in the structure's order.", "The formation energy is relative to ω-Zr (lower in r²SCAN than its usual form), bcc Ta and ferromagnetic fcc Co (lower in r²SCAN than its usual form).", "Our list of phases has no other structure of this formula, so none was compared.", "r²SCAN puts the magnetic metals Cr, Fe and Co too low in energy beside many of their compounds, so one that has been made can seem unstable, most of all where that element is among its competing phases. In our tests, the formation energies of CoSb, Co₂P, Zr₂Co, HfCo₂, FeGe, FeSi and Cr₃Si lay about 0.1 to 0.2 eV per atom above measured ones, but those of Pt's alloys with Cr or Fe (CrPt₃, FePt, FePt₃ and Fe₃Pt) lay about as far below.", "r²SCAN can give a metal moments that are too large, or that the real one lacks, and can choose the wrong order."], "structure": {"cell": {"a": 4.877, "c": 23.876}, "sites": [["Zr", "3a", 0, 0, 0], ["Zr", "3a", 0, 0, 0.1266], ["Zr", "3a", 0, 0, 0.5047], ["Ta", "3a", 0, 0, 0.6292], ["Co", "3a", 0, 0, 0.3142], ["Co", "3a", 0, 0, 0.8145], ["Co", "9b", 0.1662, 0.8338, 0.8987], ["Co", "9b", 0.1673, 0.8327, 0.397]], "relaxed_in": "r²SCAN", "before_relaxation": {"source": "a calculated one, made by putting other elements into a structure from the Materials Project or the Crystallography Open Database and relaxing it with the learned potential PET-OMat", "space_group": "R3m", "cell": {"a": 4.845, "c": 23.758}, "sites": [["Zr", "3a", 0, 0, 0], ["Zr", "3a", 0, 0, 0.1262], ["Zr", "3a", 0, 0, 0.5024], ["Ta", "3a", 0, 0, 0.6259], ["Co", "3a", 0, 0, 0.3133], ["Co", "3a", 0, 0, 0.8133], ["Co", "9b", 0.1659, 0.8341, 0.8981], ["Co", "9b", 0.1678, 0.8322, 0.3955]]}}, "values": {"formation_energy_eV_per_atom": -0.163, "energy_above_hull_meV_per_atom": 66, "cohesive_energy_eV_per_atom": 5.4, "band_gap_eV": 0.0, "states_at_fermi_level_per_eV_per_atom": 0.73, "unenhanced_sommerfeld_coefficient_mJ_per_K2_per_mol_of_atoms": 1.72, "density_g_per_cm3": 9.38, "volume_Å3_per_atom": 13.66, "magnetic_order": "ferromagnetic", "kind_of_order_is_decided_in_this_method": true, "net_moment_μB_per_formula_unit": 9.08, "formation_energy_with_spin_orbit_eV_per_atom": -0.166, "band_gap_with_spin_orbit_eV": 0.0, "states_at_fermi_level_with_spin_orbit_per_eV_per_atom": 0.71, "dimensions_of_bonding": 3, "is_polar": true, "nearest_neighbours_Å": {"Co–Co": 2.42, "Ta–Co": 2.79, "Zr–Co": 2.8}, "neighbours": {"Zr1": "12 Co (3 at 2.80, 3 at 2.85 and 6 at 2.87 Å), 3 Ta at 2.95 Å and 1 Zr at 3.02 Å", "Zr2": "12 Co (9 at 2.86 and 3 at 2.89 Å) and 4 Zr (3 at 3.01 and 1 at 3.02 Å)", "Zr3": "12 Co (6 at 2.84, 3 at 2.87 and 3 at 2.93 Å), 1 Ta at 2.97 Å and 3 Zr at 3.01 Å", "Ta": "12 Co (3 at 2.79, 3 at 2.85 and 6 at 2.88 Å) and 4 Zr (3 at 2.95 and 1 at 2.97 Å)", "Co1": "6 Co (3 at 2.42 and 3 at 2.43 Å), 3 Ta at 2.85 Å and 3 Zr at 2.85 Å [icosahedron]", "Co2": "6 Co at 2.45 Å and 6 Zr (3 at 2.86 and 3 at 2.87 Å) [icosahedron]", "Co3": "6 Co (1 at 2.42, 2 at 2.43 and 3 at 2.45 Å), 4 Zr (1 at 2.80, 2 at 2.84 and 1 at 2.89 Å) and 2 Ta at 2.88 Å [icosahedron]", "Co4": "6 Co (3 at 2.43 and 3 at 2.45 Å), 1 Ta at 2.79 Å and 5 Zr (2 at 2.86, 2 at 2.87 and 1 at 2.93 Å) [icosahedron]"}, "lowest_mixture_of_other_formulas": [{"formula": "Zr6Co23", "space_group": "Fm-3m", "share_of_atoms": 0.569, "formation_energy_eV_per_atom": -0.195, "structure_is_from": "the Materials Project"}, {"formula": "ZrCo", "space_group": "Pm-3m", "share_of_atoms": 0.265, "formation_energy_eV_per_atom": -0.318, "structure_is_from": "the Materials Project"}, {"formula": "TaCo", "space_group": "Pm-3m", "share_of_atoms": 0.167, "formation_energy_eV_per_atom": -0.207, "structure_is_from": "the Materials Project"}], "energy_above_that_mixture_meV_per_atom": 66}, "run_times": {"relaxation_and_ground_state": ["The learned potential PET-OMat, first guess at the structure, which DFT may not use (12 atoms): 10 s on 4 vCPUs (AMD EPYC).", "r²SCAN single point, 11 runs (12 atoms): from 12 s (196 k-points, light settings) to 42 s (196 k-points, spin-polarised, light settings) on 4 vCPUs (AMD EPYC), summing to 5.2 min.", "r²SCAN single point, 18 runs (spin-polarised): from 18 s (24 atoms, 98 k-points, light settings) to 55 s (24 atoms, 392 k-points) on 16 vCPUs (AMD EPYC), summing to 9.7 min.", "r²SCAN relaxation, 6 runs (spin-polarised): from 25 s (12 atoms, 256 k-points, 6 steps) to 39 s (24 atoms, 128 k-points, 6 steps) on 16 vCPUs (AMD EPYC), summing to 3.2 min.", "r²SCAN single point (12 atoms, 196 k-points, spin-polarised, light settings): 75 s on 4 vCPUs (AMD EPYC).", "r²SCAN single point with band energies (12 atoms, 784 k-points, bands at 154 k-points, spin-polarised): 43 s on 16 vCPUs (AMD EPYC).", "r²SCAN single point with density of states (12 atoms, 108 k-points, 864-point k-mesh for the density of states, spin-polarised): 16 s on 16 vCPUs (AMD EPYC).", "r²SCAN+SOC single point with density of states (12 atoms, 108 k-points, 864-point k-mesh for the density of states): 63 s on 16 vCPUs (AMD EPYC).", "Together these used 4.4 vCPU-hours."]}}